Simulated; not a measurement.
{"material": "amorphous SiO₂/largely crystalline HfO₂ with an oxide layer of 75% Dy and 25% Ta", "family": "dipole layers between amorphous silica and largely crystalline hafnia", "design": {"dopant": "Dy", "codopant": "Ta", "share": 25}, "added_cations_1e14_per_cm2": {"Dy": 5.44, "Ta": 1.81}, "method": "Learned potentials made this structure. NEP89 quenched the two films, and PET-MAD relaxed them, and then, with every mass set to 25 u, melted the middle of the stack at 5000 K, held it at 3200 K for 4.5 ps, cooled it to 1400 K in 9 ps and then to 100 K, and relaxed it. r²SCAN in our DFT code at 500 eV (PAW, Γ point, dipole correction) then relaxed it for up to 12 steps, towards 0.12 eV/Å. Atoms tagged 0 stayed where the potentials put them, and those tagged 2 moved as one body. The undoped stacks' and crystalline oxides' values were calculated beforehand in our DFT code, with the same PAW files. A threshold shift is the vacuum step of a blank, which is the same stack with a layer of HfO₂, less this stack's. The learned potential is poor for open 4f shells, so it melted Y in place of Dy, and only the DFT relaxation tells the two apart. There Dy is trivalent, with its 4f electrons held in the core, so their levels are left out of the gap.", "check_against_measurements": "This method missed its check: for six elements, differences between mean shifts were 0.32 V off, where 0.25 was allowed and predicting no change gives 0.44. That supports a large change's direction, and not its size. The other quantities are unchecked. Measured with Dy alone, in other stacks: about −0.25 V from a 1 nm cap, of which an unknown share reached the interface (Van Elshocht et al., Journal of Vacuum Science and Technology B 27, 209, 2009).", "limits": "There is no silicon channel, gate metal or fixed charge, and the layer was put at the interface by hand. The potentials have no explicit long-range electrostatics. PET-MAD's energies favour large dipoles more than r²SCAN's do, so it probably exaggerates differences between layers. The slab's free faces can set its gap. The melt's height is fixed by an assumed volume for each oxide, which the added thickness mostly repeats.", "note": "This is one small glass. Its step scatters from glass to glass by 0.6 to 1.2 V, depending on the layer, so only the mean of many is a prediction. A state's shares are as our DFT code divides it among the atoms, and another division would give other shares.", "caution": "Some of these results are doubtful; see the notes after them.", "zero_of_the_shifts": "The blank only adds HfO₂ to HfO₂, which should shift nothing, yet its vacuum step lies 0.26 ± 0.05 V from that of the stack with no layer, for an unknown cause. So the zero of these shifts is unsure by about that much, and those from the blank were mostly more negative than the measured ones.", "threshold_shift_of_all_cells_V": {"mean": -0.302, "standard_error": 0.072, "cells": 127, "mean_from_the_stack_with_no_layer": -0.039}, "r2SCAN": {"vacuum_step_hafnia_less_silica_eV": -1.14, "slab_gap_eV": 3.99, "highest_filled_state_shares": {"O": 0.95, "Si": 0.0, "Hf": 0.05, "Dy": 0.0, "Ta": 0.0}, "lowest_empty_state_shares": {"O": 0.33, "Si": 0.02, "Hf": 0.03, "Dy": 0.01, "Ta": 0.61}, "threshold_shift_V": -0.229, "largest_force_left_eV_per_angstrom": 0.091, "dopants": {"Dy": {"effective_coordination_number": 5.18, "oxygen_bond_angstrom": 2.26, "share_of_its_oxygens_on_Si": 0.35, "share_of_its_oxygens_on_Hf": 0.54}, "Ta": {"effective_coordination_number": 5.11, "oxygen_bond_angstrom": 1.946, "share_of_its_oxygens_on_Si": 0.4, "share_of_its_oxygens_on_Hf": 0.4}}, "Si_O_Si_bridges": 42, "oxygens_on_one_Si": 12, "O_O_bonds": 0}, "structure_from_the_learned_potentials": {"cell_angstrom": [10.5, 10.5, 29.0], "elements": "O O Si O O O O Si Si O O Si O O O Si O O Si Si Si O O Si O O O Si O O Si Si O O O O O Si Si O O O Si Si O O Si O O Si O O O O O O O O O Si O Si Si O O O O Si Si O O Si Hf O O O Hf Hf O O O Hf O Hf O Hf Hf O O Hf Hf O O O O Hf O O O O Hf Hf O Hf Hf O O O O O O O O O Hf Hf Hf Hf O O O O O Hf O O Hf O O O O Hf O O O Hf Hf O O O Hf O O O O Dy O O Dy Ta O O Dy Dy Dy O O O O O Dy O O O Ta O", "tags": "1000101110101100011011011111001100111011010100010001010111100101000010001122121211112122222221222112121221121122111212221221111111121222112212211111111111111111111111", "positions_angstrom": [[9.995, 3.252, 9.595], [0.514, 7.755, 7.898], [7.578, 5.099, 5.937], [5.448, 2.96, 7.291], [9.816, 1.28, 11.316], [6.96, 9.418, 5.72], [1.732, 7.739, 11.275], [9.323, 4.535, 10.367], [2.64, 0.544, 9.381], [1.35, 4.02, 5.352], [0.748, 4.322, 14.139], [0.034, 3.964, 6.337], [1.256, 1.347, 9.528], [7.078, 1.528, 10.28], [3.249, 5.728, 5.583], [6.077, 6.374, 8.19], [7.47, 6.648, 5.363], [9.882, 5.935, 9.664], [10.188, 1.658, 9.763], [3.808, 7.034, 6.347], [5.038, 5.206, 10.52], [7.783, 4.288, 10.554], [5.039, 7.69, 5.518], [9.312, 1.226, 12.857], [0.188, 6.739, 13.277], [8.462, 10.292, 12.999], [5.396, 9.923, 10.263], [0.698, 8.106, 12.462], [6.71, 7.757, 7.624], [0.316, 5.029, 7.528], [6.781, 0.095, 9.683], [4.552, 10.349, 11.587], [4.504, 6.445, 7.721], [2.979, 3.756, 7.424], [8.109, 2.204, 13.314], [3.123, 0.28, 10.913], [1.886, 5.212, 11.9], [4.164, 3.02, 8.248], [0.541, 5.174, 12.813], [2.572, 0.653, 14.743], [4.05, 3.232, 5.1], [1.98, 6.04, 9.292], [5.555, 2.891, 5.685], [1.044, 1.037, 15.176], [9.461, 0.794, 8.531], [3.743, 1.508, 8.656], [9.966, 0.881, 7.001], [7.849, 9.513, 10.396], [0.534, 10.145, 6.689], [2.902, 4.169, 5.832], [2.411, 9.718, 8.428], [6.115, 6.158, 9.764], [6.595, 4.036, 5.172], [5.527, 4.833, 12.015], [0.008, 2.388, 6.725], [7.47, 8.007, 12.769], [9.883, 8.628, 11.708], [3.952, 6.375, 10.918], [5.363, 0.942, 12.504], [0.559, 6.25, 8.539], [9.084, 4.483, 5.771], [8.342, 9.061, 11.867], [1.488, 8.949, 7.342], [4.549, 3.924, 9.624], [8.576, 0.774, 6.191], [6.12, 1.372, 5.51], [6.996, 5.216, 7.472], [7.029, 0.372, 6.446], [2.35, 6.335, 10.828], [2.605, 8.134, 6.456], [6.599, 0.377, 8.07], [6.583, 7.89, 5.999], [0.054, 4.321, 15.981], [0.136, 5.405, 20.044], [6.503, 5.565, 23.892], [1.584, 0.317, 22.086], [9.379, 3.898, 19.726], [2.695, 9.064, 22.368], [8.038, 3.72, 18.117], [9.361, 3.815, 21.888], [6.506, 6.43, 14.976], [1.476, 5.547, 18.714], [4.186, 6.624, 17.612], [6.901, 2.109, 18.604], [4.061, 2.067, 23.856], [1.637, 2.27, 18.451], [0.109, 0.314, 23.473], [4.114, 0.318, 21.892], [9.31, 2.066, 23.847], [2.698, 2.067, 22.377], [7.945, 5.564, 22.364], [9.308, 5.57, 23.843], [6.505, 9.06, 23.892], [5.484, 2.281, 20.011], [1.252, 2.065, 23.9], [5.36, 0.311, 23.477], [4.112, 3.814, 21.893], [4.247, 9.076, 12.593], [3.058, 9.103, 20.245], [6.831, 3.812, 22.085], [3.865, 7.408, 19.555], [5.358, 7.312, 23.47], [8.036, 5.444, 20.268], [5.359, 3.813, 23.478], [7.947, 2.064, 22.37], [2.914, 5.589, 20.196], [9.949, 7.93, 16.815], [1.582, 3.815, 22.087], [7.474, 9.36, 15.909], [5.556, 8.544, 19.279], [9.359, 7.314, 21.881], [6.831, 0.313, 22.083], [2.828, 3.925, 18.273], [0.251, 3.911, 18.032], [4.228, 2.67, 16.434], [0.106, 3.815, 23.476], [3.241, 6.276, 15.971], [2.695, 5.566, 22.37], [1.251, 5.567, 23.894], [9.363, 0.318, 21.885], [3.944, 4.447, 15.602], [4.109, 7.312, 21.886], [6.504, 2.061, 23.896], [7.106, 9.419, 17.86], [5.816, 0.419, 18.047], [0.512, 10.341, 16.12], [9.488, 0.32, 19.78], [2.826, 2.163, 20.165], [7.353, 7.173, 17.813], [0.546, 10.047, 18.793], [3.676, 7.231, 14.258], [0.106, 7.314, 23.468], [5.432, 5.799, 19.795], [1.578, 7.315, 22.076], [4.061, 9.062, 23.843], [7.945, 9.063, 22.362], [4.356, 3.958, 19.756], [8.34, 0.54, 18.142], [6.829, 7.314, 22.075], [1.253, 9.061, 23.892], [7.047, 7.079, 19.777], [9.31, 9.065, 23.838], [4.06, 5.567, 23.848], [8.135, 2.05, 20.242], [1.375, 5.71, 16.532], [4.206, 0.373, 19.629], [4.84, 9.761, 15.09], [0.071, 2.051, 19.729], [6.538, 0.436, 14.428], [0.905, 8.858, 17.306], [1.42, 9.084, 13.481], [3.202, 1.286, 17.645], [8.409, 7.489, 15.124], [5.507, 6.914, 13.074], [6.708, 2.895, 11.772], [8.864, 5.308, 15.858], [5.414, 3.545, 17.84], [2.433, 8.463, 16.074], [5.834, 2.099, 15.574], [8.095, 9.042, 19.95], [6.776, 5.221, 16.833], [0.034, 1.287, 13.92], [9.883, 4.552, 11.917], [1.034, 2.371, 16.167], [3.224, 9.251, 14.411], [1.839, 7.535, 18.52]]}, "structure_after_r2SCAN": {"cell_angstrom": [10.5, 10.5, 29.0], "elements": "O O Si O O O O Si Si O O Si O O O Si O O Si Si Si O O Si O O O Si O O Si Si O O O O O Si Si O O O Si Si O O Si O O Si O O O O O O O O O Si O Si Si O O O O Si Si O O Si Hf O O O Hf Hf O O O Hf O Hf O Hf Hf O O Hf Hf O O O O Hf O O O O Hf Hf O Hf Hf O O O O O O O O O Hf Hf Hf Hf O O O O O Hf O O Hf O O O O Hf O O O Hf Hf O O O Hf O O O O Dy O O Dy Ta O O Dy Dy Dy O O O O O Dy O O O Ta O", "tags": "1000101110101100011011011111001100111011010100010001010111100101000010001122121211112122222221222112121221121122111212221221111111121222112212211111111111111111111111", "positions_angstrom": [[10.007, 3.286, 9.562], [0.514, 7.755, 7.898], [7.578, 5.099, 5.937], [5.448, 2.96, 7.291], [9.808, 1.265, 11.216], [6.96, 9.418, 5.72], [1.738, 7.693, 11.179], [9.227, 4.545, 10.266], [2.621, 0.556, 9.35], [1.35, 4.02, 5.352], [0.676, 4.194, 13.908], [0.034, 3.964, 6.337], [1.264, 1.4, 9.457], [7.147, 1.413, 10.322], [3.249, 5.728, 5.583], [6.077, 6.374, 8.19], [7.47, 6.648, 5.363], [9.857, 5.951, 9.629], [10.197, 1.692, 9.707], [3.808, 7.034, 6.347], [5.057, 5.166, 10.488], [7.688, 4.216, 10.333], [5.039, 7.69, 5.518], [9.247, 1.154, 12.717], [0.219, 6.706, 13.176], [8.375, 10.237, 12.804], [5.373, 9.909, 10.2], [0.695, 8.074, 12.349], [6.71, 7.757, 7.624], [0.316, 5.029, 7.528], [6.788, 0.032, 9.651], [4.52, 10.344, 11.508], [4.504, 6.445, 7.721], [2.979, 3.756, 7.424], [8.086, 2.146, 13.24], [3.077, 0.266, 10.88], [1.75, 5.117, 11.694], [4.164, 3.02, 8.248], [0.444, 5.135, 12.656], [2.593, 0.652, 14.543], [4.05, 3.232, 5.1], [2.015, 6.029, 9.195], [5.555, 2.891, 5.685], [1.025, 0.926, 14.937], [9.461, 0.794, 8.531], [3.743, 1.508, 8.656], [9.966, 0.881, 7.001], [7.822, 9.374, 10.252], [0.534, 10.145, 6.689], [2.902, 4.169, 5.832], [2.411, 9.718, 8.428], [6.091, 6.19, 9.769], [6.595, 4.036, 5.172], [5.552, 4.795, 11.971], [0.008, 2.388, 6.725], [7.466, 7.902, 12.621], [9.874, 8.568, 11.59], [3.929, 6.29, 10.912], [5.303, 0.961, 12.402], [0.559, 6.25, 8.539], [9.084, 4.483, 5.771], [8.323, 8.964, 11.729], [1.488, 8.949, 7.342], [4.562, 3.892, 9.613], [8.576, 0.774, 6.191], [6.12, 1.372, 5.51], [6.996, 5.216, 7.472], [7.029, 0.372, 6.446], [2.336, 6.28, 10.741], [2.605, 8.134, 6.456], [6.599, 0.377, 8.07], [6.583, 7.89, 5.999], [-0.162, 4.165, 15.687], [-0.068, 5.248, 19.681], [6.316, 5.413, 23.477], [1.397, 0.165, 21.671], [9.165, 3.742, 19.324], [2.508, 8.912, 21.953], [7.833, 3.57, 17.7], [9.173, 3.663, 21.473], [6.323, 6.326, 14.713], [1.276, 5.387, 18.369], [4.01, 6.376, 17.213], [6.684, 1.963, 18.156], [3.873, 1.915, 23.442], [1.455, 2.111, 18.108], [-0.079, 0.161, 23.059], [3.927, 0.166, 21.477], [9.122, 1.914, 23.433], [2.51, 1.914, 21.962], [7.758, 5.412, 21.95], [9.12, 5.417, 23.429], [6.317, 8.908, 23.478], [5.309, 2.125, 19.601], [1.064, 1.913, 23.486], [5.172, 0.159, 23.062], [3.924, 3.662, 21.478], [4.274, 9.053, 12.495], [2.894, 8.943, 19.836], [6.643, 3.66, 21.671], [3.693, 7.24, 19.163], [5.171, 7.16, 23.056], [7.842, 5.287, 19.846], [5.171, 3.661, 23.063], [7.759, 1.912, 21.955], [2.744, 5.427, 19.806], [9.805, 7.817, 16.528], [1.394, 3.663, 21.672], [7.377, 9.209, 15.575], [5.373, 8.37, 18.853], [9.171, 7.161, 21.466], [6.644, 0.161, 21.668], [2.609, 3.77, 17.9], [0.037, 3.755, 17.689], [4.008, 2.453, 16.015], [-0.081, 3.662, 23.061], [3.028, 6.06, 15.602], [2.508, 5.414, 21.956], [1.063, 5.415, 23.48], [9.175, 0.166, 21.471], [3.72, 4.242, 15.212], [3.922, 7.16, 21.472], [6.316, 1.909, 23.482], [6.932, 9.263, 17.507], [5.637, 0.246, 17.666], [0.495, 10.216, 15.851], [9.273, 0.2, 19.383], [2.658, 2.014, 19.788], [7.208, 7.022, 17.422], [0.375, 9.9, 18.493], [3.544, 7.157, 13.994], [-0.081, 7.162, 23.053], [5.267, 5.644, 19.389], [1.39, 7.163, 21.661], [3.874, 8.91, 23.428], [7.758, 8.911, 21.948], [4.166, 3.79, 19.344], [8.164, 0.402, 17.721], [6.642, 7.162, 21.66], [1.065, 8.909, 23.478], [6.871, 6.928, 19.386], [9.123, 8.913, 23.423], [3.872, 5.415, 23.433], [7.929, 1.904, 19.817], [1.149, 5.581, 16.208], [4.037, 0.217, 19.225], [4.761, 9.698, 15.013], [-0.122, 1.903, 19.359], [6.483, 0.323, 14.258], [0.772, 8.713, 17.04], [1.398, 9.114, 13.316], [3.04, 1.124, 17.323], [8.275, 7.309, 14.885], [5.431, 6.92, 12.864], [6.698, 2.861, 11.719], [8.666, 5.155, 15.517], [5.159, 3.395, 17.46], [2.352, 8.334, 15.859], [5.77, 2.004, 15.364], [7.898, 8.912, 19.549], [6.524, 5.077, 16.514], [0.003, 1.171, 13.714], [9.659, 4.632, 11.853], [0.951, 2.262, 15.899], [3.18, 9.161, 14.285], [1.68, 7.366, 18.201]]}, "notes_on_the_results": {"known_limit": "Where our DFT code holds a lanthanide's 4f shell in the core, it uses pslibrary's PAW files with an added f projector. That projector was set by agreement with VASP, so a repeat in VASP isn't wholly independent. "}, "run_times": ["melt and quench of 2 cells with the learned potential PET-MAD, 64 runs (166 atoms): 2,088 to 6,981 s each on 4 vCPUs (AMD EPYC, Intel Xeon).", "r²SCAN relaxation in our DFT code, 127 runs (166 atoms): 126 to 1,321 s each on 16 vCPUs (AMD EPYC, Intel Xeon).", "HSE06 single point in our DFT code, 4 runs (166 atoms): 553 to 970 s each on 16 vCPUs (AMD EPYC, Intel Xeon)."]}